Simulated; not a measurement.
{"material": "amorphous SiO₂/largely crystalline HfO₂ with an oxide layer of 75% Li and 25% Th", "family": "dipole layers between amorphous silica and largely crystalline hafnia", "design": {"dopant": "Th", "codopant": "Li", "share": 75}, "added_cations_1e14_per_cm2": {"Li": 5.44, "Th": 1.81}, "method": "Learned potentials made this structure. NEP89 quenched the two films, and PET-MAD relaxed them, and then, with every mass set to 25 u, melted the middle of the stack at 5000 K, held it at 3200 K for 4.5 ps, cooled it to 1400 K in 9 ps and then to 100 K, and relaxed it. r²SCAN at 500 eV (PAW, Γ point, dipole correction) then relaxed it for up to 12 steps, towards 0.12 eV/Å. Atoms tagged 0 stayed where the potentials put them, and those tagged 2 moved as one body. The undoped stacks' and crystalline oxides' values were calculated beforehand in the DFT code, with the same PAW files. A threshold shift is the vacuum step of a blank, which is the same stack with a layer of HfO₂, less this stack's.", "check_against_measurements": "This method missed its check: for six elements, differences between mean shifts were 0.32 V off, where 0.25 was allowed and predicting no change gives 0.44. That supports a large change's direction, and not its size. The other quantities are unchecked. No measured shift was compared for Li. No measured shift was compared for Th.", "limits": "There is no silicon channel, gate metal or fixed charge, and the layer was put at the interface by hand. The potentials have no explicit long-range electrostatics. PET-MAD's energies favour large dipoles more than r²SCAN's do, so it probably exaggerates differences between layers. The slab's free faces can set its gap. The melt's height is fixed by an assumed volume for each oxide, which the added thickness mostly repeats.", "note": "This is one small glass. Its step scatters from glass to glass by 0.6 to 1.2 V, depending on the layer, so only the mean of many is a prediction. A state's shares are as the DFT code divides it among the atoms, and another division would give other shares.", "zero_of_the_shifts": "The blank only adds HfO₂ to HfO₂, which should shift nothing, yet its vacuum step lies 0.26 ± 0.05 V from that of the stack with no layer, for an unknown cause. So the zero of these shifts is unsure by about that much, and those from the blank were mostly more negative than the measured ones.", "threshold_shift_of_all_cells_V": {"mean": -0.895, "standard_error": 0.072, "cells": 128, "mean_from_the_stack_with_no_layer": -0.631}, "r2SCAN": {"vacuum_step_hafnia_less_silica_eV": -0.489, "slab_gap_eV": 4.482, "highest_filled_state_shares": {"O": 0.93, "Si": 0.0, "Hf": 0.04, "Li": 0.0, "Th": 0.02}, "lowest_empty_state_shares": {"O": 0.4, "Si": 0.0, "Hf": 0.6, "Li": 0.0, "Th": 0.0}, "threshold_shift_V": -0.278, "largest_force_left_eV_per_angstrom": 0.106, "dopants": {"Li": {"effective_coordination_number": 3.57, "oxygen_bond_angstrom": 1.982, "share_of_its_oxygens_on_Si": 0.7, "share_of_its_oxygens_on_Hf": 0.61}, "Th": {"effective_coordination_number": 5.14, "oxygen_bond_angstrom": 2.323, "share_of_its_oxygens_on_Si": 0.38, "share_of_its_oxygens_on_Hf": 0.69}}, "Si_O_Si_bridges": 41, "oxygens_on_one_Si": 14, "O_O_bonds": 0}, "structure_from_the_learned_potentials": {"cell_angstrom": [10.5, 10.5, 28.0], "elements": "O Si Si O O Si Si O O Si O O O O O O Si Si O O O O O Si O O O O O Si O O Si Si Si O O O O O Si O Si O O Si O Si O O O O O O Si Si Si O Si O Si O O O O O Si Si Si O O O O O Hf O O O O O Hf O Hf O Hf O O O O Hf O O O O O Hf O Hf Hf O Hf O O Hf Hf O O O O Hf O O Hf O O Hf Hf O Hf Hf O Hf Hf O O O Hf O O O O Hf O Hf O O Hf Hf O O O O O O Li Li O O O Li Th Li Li O O O O Th Li", "tags": "100010010110110111110011000011111010011100101100100110011100101100100111222212212121221211222221122221211212112212211212111111212112211222111111111111111111111", "positions_angstrom": [[1.522, 3.208, 10.817], [0.858, 0.258, 6.584], [0.683, 7.931, 6.236], [0.767, 7.976, 7.866], [4.626, 8.295, 15.227], [5.648, 7.048, 6.49], [1.409, 3.101, 6.649], [3.123, 8.158, 12.417], [6.904, 7.275, 5.438], [4.928, 1.638, 10.676], [6.565, 7.156, 16.814], [8.52, 2.298, 8.111], [9.12, 6.771, 15.947], [4.705, 0.225, 11.381], [2.857, 6.079, 7.956], [8.401, 8.745, 18.156], [2.023, 7.903, 11.328], [7.58, 6.992, 15.465], [10.077, 9.341, 9.929], [2.107, 8.968, 10.045], [10.346, 3.455, 6.391], [1.143, 9.414, 5.702], [4.674, 1.125, 14.809], [9.739, 8.696, 11.411], [4.306, 6.373, 5.835], [8.108, 4.556, 6.89], [7.948, 8.412, 7.523], [8.141, 2.042, 5.638], [8.897, 9.634, 12.429], [7.529, 2.524, 9.405], [6.63, 6.305, 10.64], [2.068, 6.453, 10.565], [5.786, 7.691, 10.521], [8.178, 8.204, 5.902], [8.114, 9.771, 13.893], [1.36, 10.481, 8.107], [1.685, 6.778, 5.708], [3.594, 1.902, 9.757], [6.405, 8.971, 9.549], [0.432, 8.637, 15.417], [8.206, 0.493, 6.192], [6.148, 6.028, 7.639], [8.788, 3.253, 12.111], [6.993, 0.261, 7.287], [5.123, 2.714, 11.894], [0.147, 10.218, 15.569], [1.627, 2.932, 8.236], [8.802, 3.104, 6.715], [8.842, 7.398, 11.201], [5.395, 8.51, 7.22], [6.852, 3.969, 9.141], [8.371, 2.405, 10.778], [4.419, 7.121, 9.841], [9.749, 0.4, 6.706], [2.838, 5.842, 6.362], [2.534, 3.142, 9.585], [8.228, 6.034, 10.683], [8.719, 4.821, 11.628], [6.639, 9.308, 7.955], [1.596, 1.596, 6.016], [1.294, 2.361, 12.216], [2.412, 4.269, 6.076], [5.834, 8.397, 11.943], [6.261, 1.525, 9.707], [9.667, 7.594, 5.713], [8.064, 9.692, 5.197], [3.249, 6.044, 9.516], [0.899, 9.18, 8.957], [7.376, 5.182, 8.207], [8.565, 5.856, 9.093], [10.227, 2.727, 12.597], [3.513, 4.451, 9.722], [4.685, 6.623, 20.992], [4.354, 8.372, 22.803], [3.206, 10.123, 22.377], [7.163, 4.873, 22.756], [7.794, 3.065, 13.388], [9.608, 8.376, 22.8], [7.206, 10.126, 20.797], [1.727, 0.858, 12.049], [0.542, 1.373, 21.27], [4.973, 3.889, 14.38], [5.799, 4.872, 21.278], [9.224, 6.356, 18.437], [3.209, 3.122, 22.374], [1.911, 4.878, 22.753], [3.135, 2.989, 16.44], [7.212, 6.617, 20.795], [0.648, 2.995, 17.283], [7.177, 10.276, 18.677], [4.682, 3.123, 20.984], [4.68, 10.125, 20.992], [9.933, 6.626, 20.987], [1.91, 1.373, 22.743], [9.607, 4.878, 22.803], [2.007, 10.142, 18.621], [7.571, 8.328, 14.484], [8.462, 6.623, 22.38], [5.797, 1.375, 21.281], [9.605, 1.369, 22.798], [8.46, 3.124, 22.385], [8.416, 3.94, 17.253], [1.957, 3.127, 20.79], [2.143, 3.057, 18.68], [5.909, 2.323, 13.711], [7.212, 3.123, 20.798], [3.299, 1.371, 18.59], [9.933, 3.127, 20.994], [0.878, 1.321, 19.254], [10.161, 8.073, 17.415], [9.926, 10.123, 20.982], [7.166, 8.372, 22.748], [1.451, 2.928, 15.314], [1.957, 10.12, 20.789], [1.961, 6.622, 20.79], [7.2, 2.986, 18.566], [7.356, 6.826, 18.718], [4.351, 1.377, 22.802], [4.628, 8.506, 17.242], [3.209, 6.622, 22.378], [6.366, 4.992, 18.878], [4.448, 1.268, 16.88], [2.415, 6.438, 18.65], [3.886, 6.58, 17.129], [3.38, 4.652, 18.652], [0.984, 1.009, 15.097], [0.548, 4.877, 21.275], [1.064, 6.521, 17.129], [1.913, 8.375, 22.747], [0.181, 4.514, 15.305], [0.728, 8.417, 19.109], [8.46, 10.122, 22.379], [7.163, 1.377, 22.757], [10.171, 4.861, 17.308], [5.986, 8.381, 19.123], [4.353, 4.869, 22.797], [0.546, 8.376, 21.272], [5.795, 8.374, 21.278], [5.868, 10.236, 17.13], [5.954, 1.406, 19.214], [0.823, 4.814, 19.12], [8.364, 1.339, 18.373], [0.245, 10.213, 17.245], [2.14, 3.157, 13.398], [2.776, 0.174, 10.764], [3.771, 3.937, 12.857], [6.989, 5.594, 14.947], [6.828, 0.206, 13.509], [9.103, 10.454, 14.991], [0.426, 6.708, 15.05], [5.139, 4.905, 16.416], [6.622, 10.06, 11.295], [10.112, 1.44, 17.937], [3.239, 10.046, 16.881], [5.875, 2.82, 17.002], [0.602, 8.142, 12.063], [3.228, 8.383, 18.781], [4.518, 9.485, 13.524], [8.442, 4.297, 14.923]]}, "structure_after_r2SCAN": {"cell_angstrom": [10.5, 10.5, 28.0], "elements": "O Si Si O O Si Si O O Si O O O O O O Si Si O O O O O Si O O O O O Si O O Si Si Si O O O O O Si O Si O O Si O Si O O O O O O Si Si Si O Si O Si O O O O O Si Si Si O O O O O Hf O O O O O Hf O Hf O Hf O O O O Hf O O O O O Hf O Hf Hf O Hf O O Hf Hf O O O O Hf O O Hf O O Hf Hf O Hf Hf O Hf Hf O O O Hf O O O O Hf O Hf O O Hf Hf O O O O O O Li Li O O O Li Th Li Li O O O O Th Li", "tags": "100010010110110111110011000011111010011100101100100110011100101100100111222212212121221211222221122221211212112212211212111111212112211222111111111111111111111", "positions_angstrom": [[1.48, 3.118, 10.674], [0.858, 0.258, 6.584], [0.683, 7.931, 6.236], [0.767, 7.976, 7.866], [4.826, 8.686, 14.911], [5.648, 7.048, 6.49], [1.409, 3.101, 6.649], [3.021, 8.175, 12.484], [6.904, 7.275, 5.438], [4.982, 1.686, 10.539], [6.706, 7.471, 16.433], [8.52, 2.298, 8.111], [9.274, 7.073, 15.521], [4.634, 0.259, 11.14], [2.857, 6.079, 7.956], [8.531, 9.141, 17.683], [1.973, 7.945, 11.348], [7.712, 7.308, 15.087], [10.053, 9.384, 9.838], [2.093, 8.994, 10.051], [10.346, 3.455, 6.391], [1.143, 9.414, 5.702], [4.733, 1.472, 14.606], [9.681, 8.806, 11.326], [4.306, 6.373, 5.835], [8.108, 4.556, 6.89], [7.948, 8.412, 7.523], [8.141, 2.042, 5.638], [8.906, 9.912, 12.195], [7.585, 2.555, 9.423], [6.586, 6.348, 10.714], [2.023, 6.507, 10.554], [5.749, 7.75, 10.56], [8.178, 8.204, 5.902], [8.11, 10.141, 13.637], [1.36, 10.481, 8.107], [1.685, 6.778, 5.708], [3.697, 2.006, 9.572], [6.412, 8.974, 9.541], [0.48, 9.094, 14.955], [8.206, 0.493, 6.192], [6.148, 6.028, 7.639], [8.914, 3.382, 12.08], [6.993, 0.261, 7.287], [5.197, 2.766, 11.73], [0.184, 10.666, 15.172], [1.627, 2.932, 8.236], [8.802, 3.104, 6.715], [8.719, 7.552, 11.173], [5.395, 8.51, 7.22], [6.852, 3.969, 9.141], [8.453, 2.519, 10.773], [4.401, 7.159, 9.841], [9.749, 0.4, 6.706], [2.838, 5.842, 6.362], [2.57, 3.182, 9.529], [8.196, 6.133, 10.694], [8.842, 4.951, 11.584], [6.639, 9.308, 7.955], [1.596, 1.596, 6.016], [1.388, 2.377, 12.129], [2.412, 4.269, 6.076], [5.709, 8.53, 11.933], [6.37, 1.499, 9.678], [9.667, 7.594, 5.713], [8.064, 9.692, 5.197], [3.222, 6.102, 9.526], [0.899, 9.18, 8.957], [7.376, 5.182, 8.207], [8.511, 5.92, 9.1], [10.342, 2.81, 12.556], [3.49, 4.517, 9.785], [4.845, 7.06, 20.542], [4.515, 8.809, 22.353], [3.366, 10.56, 21.927], [7.324, 5.31, 22.306], [7.912, 3.264, 13.35], [9.768, 8.813, 22.35], [7.366, 10.563, 20.347], [1.868, 0.871, 12.009], [0.702, 1.81, 20.82], [4.99, 4.288, 13.999], [5.959, 5.309, 20.828], [9.395, 6.781, 18.006], [3.369, 3.559, 21.924], [2.071, 5.315, 22.303], [3.311, 3.414, 16.179], [7.372, 7.054, 20.345], [0.771, 3.422, 16.885], [7.39, 10.689, 18.24], [4.842, 3.56, 20.534], [4.841, 10.563, 20.542], [10.093, 7.063, 20.537], [2.07, 1.81, 22.293], [9.767, 5.315, 22.353], [2.139, 10.569, 18.206], [7.703, 8.682, 14.22], [8.622, 7.06, 21.93], [5.957, 1.812, 20.832], [9.765, 1.806, 22.348], [8.62, 3.561, 21.935], [8.602, 4.368, 16.78], [2.117, 3.564, 20.34], [2.305, 3.504, 18.252], [5.966, 2.645, 13.592], [7.372, 3.56, 20.349], [3.44, 1.791, 18.287], [10.093, 3.564, 20.545], [1.015, 1.753, 18.809], [10.308, 8.488, 16.965], [10.087, 10.56, 20.532], [7.326, 8.81, 22.299], [1.657, 3.339, 15.0], [2.117, 10.557, 20.34], [2.121, 7.06, 20.34], [7.379, 3.431, 18.086], [7.532, 7.228, 18.293], [4.511, 1.814, 22.352], [4.792, 8.925, 16.901], [3.369, 7.059, 21.928], [6.534, 5.385, 18.447], [4.7, 1.676, 16.7], [2.551, 6.89, 18.228], [3.991, 7.037, 16.728], [3.545, 5.106, 18.256], [1.052, 1.445, 14.739], [0.708, 5.314, 20.826], [1.225, 6.991, 16.685], [2.074, 8.812, 22.297], [0.532, 4.987, 14.894], [0.866, 8.841, 18.665], [8.62, 10.559, 21.929], [7.323, 1.814, 22.308], [10.359, 5.319, 16.843], [6.154, 8.801, 18.696], [4.513, 5.306, 22.347], [0.706, 8.814, 20.822], [5.955, 8.811, 20.828], [6.076, 10.618, 16.726], [6.061, 1.858, 18.67], [0.986, 5.264, 18.668], [8.538, 1.779, 17.99], [0.352, 10.623, 16.835], [2.35, 3.303, 13.087], [2.763, 0.278, 10.516], [3.89, 4.177, 12.443], [7.08, 5.943, 14.54], [6.798, 0.498, 13.207], [9.115, 10.906, 14.674], [0.537, 7.152, 14.507], [5.186, 5.33, 16.006], [6.609, 10.145, 11.238], [10.271, 1.882, 17.497], [3.424, 10.488, 16.543], [6.122, 3.242, 16.437], [0.506, 8.181, 12.003], [3.377, 8.815, 18.42], [4.306, 9.867, 13.319], [8.408, 4.572, 14.756]]}, "run_times": ["melt and quench of 2 cells with the learned potential PET-MAD, 64 runs (159 atoms): 2,558 to 6,768 s each on 4 vCPUs (AMD EPYC, Intel Xeon).", "r²SCAN relaxation, 128 runs (159 atoms): 116 to 1,027 s each on 16 vCPUs (AMD EPYC, Intel Xeon).", "HSE06 single point, 4 runs (159 atoms): 545 to 753 s each on 16 vCPUs (Intel Xeon)."]}